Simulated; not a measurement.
{"formula": "SrHg2O2Cl2", "space_group": "P2_1/c", "property": "point defect", "of": {"defect": "Hg vacancy", "site": ["Hg", "4e", 0.397, 0.6696, 0.3658]}, "method": {"name": "HSE06 supercell at one k-point, with the atoms held where r²SCAN left them after a search in PBEsol, and corrected for its size", "program": "VASP 6.6.1, with our DFT code for the band gap and the permittivities, and pydefect 0.10.1 for the correction", "known_error": "This sort of defect wasn't checked systematically, but donors' levels deeper than 0.1 eV were 0.3 eV from measured ones on average, and anion vacancies' 0.5 eV; it binds localised holes less deeply than our study in r²SCAN, by up to 2 eV in the widest gaps."}, "notes": ["At a charge of 0 or above, the vacancy's holes can bond the anions around it in many ways. So further starting structures brought those anions together, or moved one towards the empty site. The most promising new structures, if any, were also relaxed in r²SCAN, and count where it finds them clearly lower. A still lower one isn't ruled out.", "Each charge's spin was chosen at a k-point that splits degenerate levels, and in PBEsol unless another came close there, so a higher one may be the true one. Only the nearest neighbours are listed, so longer bonds may be left out.", "The remaining notes are on the crystal's structure and ground state.", "The gap in r²SCAN is typically 20 to 30% too narrow, by our tests."], "caution": "Some of these results are doubtful; see the notes after them.", "values": {"host_band_gap_eV": 3.08, "stable_charges": null, "transition_levels": [{"charges": "+2/+1", "above_valence_band_eV": 0.89, "below_conduction_band_eV": 2.19}, {"charges": "+1/-1", "above_valence_band_eV": null, "below_conduction_band_eV": null}, {"charges": "-1/-2", "above_valence_band_eV": 1.63, "below_conduction_band_eV": 1.45}]}, "structure": {"cell": {"a": 8.297, "b": 7.103, "c": 11.597, "beta": 122.32}, "sites": [["Sr", "4e", 0.1523, 0.1236, 0.3752], ["Hg", "4e", 0.233, 0.5629, 0.6051], ["Hg", "4e", 0.397, 0.6696, 0.3658], ["O", "4e", 0.1522, 0.6827, 0.7288], ["O", "4e", 0.3266, 0.0767, 0.9972], ["Cl", "4e", 0.0924, 0.1777, 0.6273], ["Cl", "4e", 0.4572, 0.6024, 0.1137]], "relaxed_in": "r²SCAN", "starting_structure": "a calculated one from the Materials Project"}, "ground_state": {"method": "r²SCAN", "program": "our DFT code", "energy_above_hull_meV_per_atom": 0, "magnetic_order": "none"}, "notes_on_the_results": {"notes": ["Charges from +2 to −2 were calculated, in a supercell of 56 atoms whose images lie 10.9 Å apart. There, at one mean-value k-point, away from Γ, VASP relaxed 29 defect structures with PBEsol, and then, with r²SCAN, the best at each charge that the defect held. A relaxation stops, often at its first step in the second functional, once it is predicted to gain under 4 meV more in the first or 8 meV in the second, and that gain is counted. One that runs out of steps may have up to 50 meV left. The size correction (after Kumagai and Oba) uses a static permittivity of 9.7 to 10.9 by axis. Of two sites it is on the one that is lowest at a charge of −2, by 0.21 eV in PBEsol. Its other charges were started only there, and on another site its levels may differ.", "VASP then ran HSE06 on six of the defect's structures and on the perfect cell, with the atoms held. Those are the states that were stable in r²SCAN or might become so, and the hybrid hasn't tested any other charge. The valence-band top is the perfect cell's highest level, moved by r²SCAN's step from its k-point to the true top, and the gap of 3.1 eV is HSE06's by our DFT code. These values leave out spin–orbit coupling, which narrows the ground state's gap by 0.03 eV.", "The study in r²SCAN has these doubts. The closed shell at a charge of 0 came out unstable beside a stable open one, from whose structure it wasn't started. So a lower form or spin of it may have been missed, and its energy and levels aren't settled. That charge may be the lowest in mid-gap, so the energy there isn't settled. By this method a hole also traps itself in the perfect crystal, by 0.36 eV, so no more than the rest of its depth binds it to the defect. The hybrid ran only on its structures, so a level beside a charge of 0 isn't settled here either.", "As the Fermi level rises through the gap, the defect's charge seems to go from +2 to +1, then −1, then −2. (+2/+1) lies 0.89 eV above the valence-band top and 2.19 eV below the conduction-band bottom. (+1/−1) isn't settled, and came out 1.47 eV above the valence-band top and 1.61 eV below the conduction-band bottom. It takes more than one electron at once (negative U), and there the charge 0 lies 0.34 eV higher. (−1/−2) lies 1.63 eV above the valence-band top and 1.45 eV below the conduction-band bottom.", "Counting from the valence-band top, the study from r²SCAN's energies, in the same gap, has (+2/+1) at 0.83 eV; (+1/−1) unsettled at 1.08 eV; (−1/−2) at 1.90 eV. That study's energy at a charge of −1 isn't plain r²SCAN's, whose self-interaction tends to spread a carrier. The trapped hole's energy is taken from its orbital, as calculated in the same structure without that carrier. Not all of that study's levels are settled.", "At a charge of −2, one O atom nearby moves 1.2 Å away from the site, and then has 2 Hg at 2.02 to 2.34 Å and 2 Sr at 2.47 to 2.81 Å. At a charge of −1, with one unpaired electron and 92% of the atoms' spin on one O, one O atom nearby moves 1.2 Å away from the site, and then has 2 Hg at 2.01 to 2.34 Å and 2 Sr at 2.46 to 2.74 Å. At a charge of +1, with one unpaired electron and 98% of the atoms' spin on two O, one O atom nearby moves 3.2 Å, into the empty site, and then has 1 O at 1.36 Å. At a charge of +2, with two unpaired electrons and 92% of the atoms' spin on two O, one O atom nearby moves 2.5 Å, into the empty site, and then has 1 O at 1.24 Å.", "At a charge of +2, HSE06 leaves a force of 1.5 eV/Å, net of any in the perfect cell, on an atom, so that state might gain up to some tenths of an eV by relaxing. With self-interaction taken out, the study in r²SCAN traps a hole 1.90 eV from the valence-band top, at a charge of −1. Methods can differ by half an eV or more on such a carrier, even on one structure.", "HSE06 often makes so wide a gap too narrow, by a few tenths of an eV or, in the widest, by over 2 eV, so levels may lie further from one edge or both than is given, and one just inside the true gap may be missed."]}, "run_times": {"this_property": ["Our DFT code, r²SCAN single point (28 atoms, 18 k-points): 21 s on 4 vCPUs (Intel Xeon).", "Our DFT code, HSE06 single point with band energies (28 atoms, 18 k-points, bands at 1 k-point): 3.6 min on 32 vCPUs (Intel Xeon).", "Our DFT code, r²SCAN single point with band energies (28 atoms, 36 k-points, bands at 4 k-points): 13 s on 16 vCPUs (AMD EPYC).", "Our DFT code, r²SCAN DFPT Γ-point phonons, permittivity and Born charges with their ground state (28 atoms, 36 k-points, further k-points of its own for the field's response): 4.4 min on 16 vCPUs (Intel Xeon).", "pydefect, finite-size charge corrections, 37 runs: 2 to 3 s each on 4 vCPUs, summing to 93 s.", "Its runs, timed or not, include those on the perfect crystal, and the semilocal search for the defect's structures."]}}